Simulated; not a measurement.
{"material": "amorphous Ge₂₄Se₂₉Te₂₇S₂₀", "family": "selector and phase-change alloys", "design": {"base": "Ge", "second": "Te", "second_percent": 27, "third": "S", "third_percent": 20, "fourth": "Se", "fourth_percent": 29}, "nominal_atomic_percent": {"Ge": 24.0, "S": 20.0, "Se": 29.0, "Te": 27.0}, "method": "One cell of this glass, which learned potentials quenched from the melt and DFT then relaxed. One cell's values scatter about the glass's. The melts were cooled under a load, which was chosen to bring six trial glasses near their measured densities. So fast a quench leaves more disorder than a real glass has, and the composition may really crystallise or unmix. VASP then calculated the cells in r²SCAN+rVV10 at one k-point, without spin. A cell counts as relaxed if no force is over 0.15 eV/Å. A learned potential proposes how the ions follow a strain or a field, and directions in which it slides are pinned. That can leave one cell's modulus a fifth too high. The moduli are Voigt's averages, an upper bound. Neighbours are counted within 0.4 Å of the sum of their covalent radii but not across four-membered rings, and their means are over the atoms. The mean bond length averages each kind of bond's median. The formation energy is from the elements' crystals and molecules, whose runs had their own cutoff and k-meshes, with no correction. The electrons' responses are plain r²SCAN's. The spectrum is of independent electrons on a finer mesh, with the empty bands raised by HSE06's shift. Tauc's line is fitted where α is 100,000 to 400,000 per cm. The index is at 1550 nm, from that spectrum alone. The index leaves out the defects' absorption, below the Tauc gap or under 0.25 eV in r²SCAN. A nearly gapless cell's index can be a fifth from the others'.", "check_against_measurements": {"summary": "Against measurements on chalcogenide films and glasses, this method's mean error, and its root-mean-square error in a change, were: density 3% low and 4% (32 cases, and 1 with no value); Young's modulus 14% low and 20% (32 cases); index 7% high and 11% (18 cases); dielectric constant κ 4% high and 24% (8 cases, and 2 with no value); Tauc gap 22% low and 29% (27 cases). Over amorphous materials of all sorts, they were 1% high and 2% for 50 bond lengths, and 1% high and 13% for 53 coordination numbers. Between like materials the Tauc gap did no better than predicting no change. There were too few cases to judge dielectric constant κ. No formation energy or thermal conductivity was compared.", "properties": {"density": {"bar": "met", "least_change_taken_as_resolved": "10%"}, "Young's modulus": {"bar": "missed, with an error in a change of 20%, against a bar of 13% and 44% for predicting no change", "least_change_taken_as_resolved": "22%"}, "refractive index": {"bar": "missed, with an error in a change of 11%, against a bar of 3.5% and 22% for predicting no change", "least_change_taken_as_resolved": "13%"}, "mean bond length": {"bar": "missed, with an error in a change of 2.7% among films, against a bar of 2% and 22% for predicting no change", "least_change_taken_as_resolved": "4%"}, "mean coordination number": {"bar": "missed, with an error in a change of 13% (15% among films), against a bar of 10% and 69% for predicting no change", "least_change_taken_as_resolved": "17%"}}, "failed": {"Tauc gap, between like materials": "an error in a change of 29%, against a bar of 9% and 24% for predicting no change"}}, "atoms_in_the_cell": {"Ge": 24, "S": 20, "Se": 29, "Te": 27}, "density_g_per_cm3": 4.379, "youngs_modulus_gpa": 19.93, "mean_coordination": 2.5, "mean_bond_length_angstrom": 2.426, "formation_energy_ev_per_atom": -0.143, "bulk_modulus_gpa": 14.276, "shear_modulus_gpa": 7.863, "failures": [], "structure_from_the_learned_potential": {"cubic_cell_side_angstrom": 14.511, "positions_angstrom": {"Ge": [[12.126, 3.397, 11.977], [13.266, 12.183, 9.059], [12.928, 7.232, 1.848], [2.543, 8.927, 11.717], [0.561, 9.871, 14.5], [8.56, 3.144, 2.447], [0.289, 3.334, 13.357], [11.686, 10.035, 0.349], [11.749, 9.673, 11.154], [2.822, 12.05, 13.209], [1.647, 11.824, 6.914], [13.802, 2.017, 4.416], [5.545, 1.458, 2.672], [2.025, 0.366, 13.494], [5.134, 6.724, 11.974], [8.638, 3.218, 13.308], [11.862, 4.528, 2.659], [8.961, 0.895, 1.494], [12.522, 0.441, 6.849], [3.801, 10.798, 4.526], [8.462, 10.787, 1.295], [6.665, 8.554, 0.302], [9.802, 11.499, 9.096], [1.897, 2.556, 1.866]], "S": [[10.249, 4.575, 12.43], [6.922, 2.697, 3.928], [1.966, 2.238, 12.33], [3.422, 7.514, 13.209], [11.69, 9.015, 2.362], [0.542, 9.672, 12.292], [3.85, 10.788, 11.703], [13.611, 14.363, 8.725], [1.007, 13.157, 12.508], [13.054, 8.479, 9.81], [9.148, 13.47, 9.988], [11.779, 5.659, 0.732], [2.492, 10.845, 0.578], [3.557, 10.669, 6.756], [12.975, 2.047, 13.548], [9.627, 9.743, 10.451], [13.485, 11.347, 0.441], [10.064, 11.477, 14.399], [0.987, 4.274, 0.742], [8.521, 8.554, 1.542]], "Se": [[1.003, 0.493, 1.124], [10.181, 14.508, 6.989], [11.604, 11.392, 7.535], [0.849, 11.103, 9.033], [13.943, 4.933, 11.848], [4.922, 7.364, 1.474], [4.346, 0.384, 4.444], [13.352, 5.967, 3.819], [11.687, 8.382, 13.176], [11.655, 2.043, 10.094], [6.352, 10.923, 0.191], [9.669, 1.099, 13.739], [13.562, 14.178, 4.828], [9.829, 4.541, 3.859], [0.514, 7.647, 0.823], [12.973, 2.769, 6.529], [2.186, 14.151, 6.916], [6.052, 10.384, 3.89], [10.409, 13.937, 2.704], [12.548, 2.273, 2.414], [12.456, 11.953, 11.286], [6.75, 0.086, 1.169], [4.185, 2.954, 1.39], [4.889, 4.479, 12.774], [7.219, 7.649, 12.683], [7.735, 4.428, 0.645], [4.199, 13.936, 13.597], [2.235, 7.894, 9.686], [1.491, 2.839, 4.194]], "Te": [[9.183, 2.346, 6.943], [7.765, 6.477, 9.417], [6.485, 13.391, 6.2], [6.115, 6.249, 3.402], [3.827, 3.635, 9.352], [11.992, 6.458, 6.758], [7.899, 5.766, 6.795], [11.659, 6.477, 9.473], [3.441, 13.999, 9.119], [9.683, 7.764, 5.915], [9.53, 3.405, 9.527], [3.151, 12.991, 3.192], [6.442, 8.315, 5.324], [1.068, 5.532, 7.344], [5.901, 0.502, 8.275], [4.89, 7.284, 9.409], [8.794, 12.167, 3.524], [2.572, 8.739, 3.498], [14.344, 11.197, 5.135], [7.451, 12.701, 11.482], [6.633, 3.077, 11.589], [7.718, 11.056, 7.5], [1.374, 2.977, 8.294], [3.413, 5.883, 5.825], [6.128, 10.876, 9.716], [0.543, 8.552, 5.334], [4.865, 3.689, 6.833]]}}, "structure_relaxed_by_dft": {"cubic_cell_side_angstrom": 14.548, "positions_angstrom": {"Ge": [[12.139, 3.461, 12.033], [13.319, 12.266, 9.023], [12.962, 7.239, 1.858], [2.555, 8.98, 11.715], [0.567, 9.887, 14.523], [8.549, 3.141, 2.437], [0.285, 3.38, 13.427], [11.749, 10.056, 0.339], [11.877, 9.708, 11.156], [2.761, 12.09, 13.212], [1.597, 11.899, 6.817], [13.806, 1.934, 4.431], [5.539, 1.365, 2.719], [2.0, 0.387, 13.55], [5.154, 6.729, 12.031], [8.624, 3.377, 13.327], [11.921, 4.506, 2.687], [8.969, 0.946, 1.425], [12.441, 0.481, 6.895], [3.791, 10.807, 4.474], [8.489, 10.81, 1.212], [6.726, 8.506, 0.242], [9.947, 11.635, 9.259], [1.877, 2.538, 1.911]], "S": [[10.291, 4.718, 12.49], [6.918, 2.677, 3.927], [1.959, 2.27, 12.399], [3.581, 7.755, 13.3], [11.736, 9.042, 2.359], [0.536, 9.715, 12.315], [3.696, 10.946, 11.552], [13.576, 14.47, 8.778], [0.935, 13.226, 12.58], [13.202, 8.521, 9.832], [9.051, 13.542, 10.07], [11.781, 5.659, 0.771], [2.501, 10.859, 0.552], [3.529, 10.74, 6.696], [12.998, 2.098, 13.59], [9.754, 9.762, 10.473], [13.541, 11.378, 0.447], [10.144, 11.518, 14.417], [1.014, 4.295, 0.789], [8.569, 8.58, 1.513]], "Se": [[0.935, 0.507, 1.122], [10.087, 0.14, 7.098], [11.612, 11.498, 7.535], [0.844, 11.151, 8.968], [13.991, 4.977, 11.886], [4.967, 7.415, 1.506], [4.41, 0.248, 4.497], [13.398, 5.978, 3.837], [11.791, 8.421, 13.192], [11.567, 2.115, 10.191], [6.407, 10.887, 0.022], [9.672, 1.254, 13.712], [13.45, 14.149, 4.886], [9.896, 4.413, 3.909], [0.478, 7.635, 0.76], [12.897, 2.798, 6.466], [2.111, 14.234, 6.926], [6.046, 10.428, 3.814], [10.394, 13.995, 2.627], [12.623, 2.263, 2.386], [12.461, 12.033, 11.248], [6.759, 0.139, 1.087], [4.172, 2.828, 1.393], [4.798, 4.51, 12.836], [7.329, 7.46, 12.736], [7.77, 4.535, 0.681], [4.167, 13.965, 13.604], [2.225, 7.708, 9.833], [1.471, 2.77, 4.241]], "Te": [[9.254, 2.553, 7.043], [7.857, 6.625, 9.343], [6.662, 13.114, 6.475], [6.178, 6.337, 3.421], [3.777, 3.545, 9.294], [12.083, 6.469, 6.842], [7.952, 5.824, 6.726], [11.805, 6.524, 9.567], [3.399, 13.852, 9.097], [9.825, 7.758, 5.91], [9.555, 3.684, 9.625], [3.06, 13.02, 3.236], [6.507, 8.421, 5.31], [1.215, 5.554, 7.346], [5.88, 0.279, 8.41], [4.91, 7.27, 9.466], [8.678, 12.289, 3.39], [2.518, 8.765, 3.474], [14.31, 11.174, 5.078], [7.661, 12.549, 11.729], [6.64, 3.253, 11.595], [7.821, 10.832, 7.773], [1.306, 2.94, 8.19], [3.395, 5.665, 5.63], [6.234, 10.733, 10.007], [0.548, 8.559, 5.39], [4.997, 3.668, 6.869]]}}, "run_times": ["melt and quench on a learned NEP in LAMMPS, and an anneal on PET-MAD-S 1.6, 6 runs (100 atoms): 1,181 to 1,398 s each on 4 vCPUs (AMD EPYC).", "r²SCAN+rVV10 relaxation in VASP, 6 runs (100 atoms): 699 to 1,874 s each on 16 vCPUs (AMD EPYC, Intel Xeon).", "r²SCAN response to a field in VASP, 3 runs (100 atoms): 1,752 to 4,318 s each on 16 vCPUs (AMD EPYC, Intel Xeon).", "r²SCAN+rVV10 force constants in VASP, 3 runs (100 atoms): 894 to 2,289 s each on 16 vCPUs (AMD EPYC).", "r²SCAN+rVV10 elastic constants in VASP, 6 runs (100 atoms): 812 to 1,559 s each on 16 vCPUs (AMD EPYC, Intel Xeon).", "HSE06 levels in VASP, 4 runs (100 atoms): 222 to 351 s each on 16 vCPUs (AMD EPYC, Intel Xeon).", "r²SCAN optical spectrum in VASP, 4 runs (100 atoms): 404 to 1,103 s each on 16 vCPUs (AMD EPYC, Intel Xeon).", "r²SCAN response to a field in VASP, with no result: 17,619 s on 16 vCPUs (AMD EPYC)."]}